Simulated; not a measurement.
{"formula": "Sr4BiO7", "space_group": "P2_1", "property": "orbital make-up of the electronic states", "method": {"name": "r²SCAN, with Löwdin's projections of the states", "program": "our DFT code", "known_error": "In our tests on 61 crystals, our DFT code and VASP agreed within 0.05 eV on a centre and 1 point on a share nine times in ten, but another choice of orbitals often changes a share by 10 to 60% of itself, and typically moves a centre by 0.1 eV, or by 0.3 for an early metal's d and 0.7 for a metal's p."}, "notes": ["Our DFT code projects the states on free atoms' orbitals, made orthogonal by Löwdin's method, and our own script averages over energy, so counts and shares are approximate.", "A shell's centre is the mean energy of the middle 80% of its filled states, over all its element's atoms, and its marks are the means around their 10% and 90% points. Its count includes its share of the bonds, so a formally empty shell has one too.", "What a shell has below the lowest energy that is counted, as in the 2s bands of N, O and F, is left out, so its count can be short.", "Energies are from the valence-band top, and states are counted down to −12 eV, or −17 for Bi 6s. A shell may have gaps between its marks, so its centre is a mean and needn't be a level. Weight in a distant band can pull a mark far out, and the centre too.", "The shares of the highest filled and the lowest empty state are means over any states that are degenerate with them. Those within 0.3 eV can differ, since a flatter band nearby can outweigh that state.", "The rest of the states lies in shells that aren't named, such as most elements' outer s, or in no orbital, as between the atoms. Most metals' empty p shells aren't projected on, so their neighbours' counts and shares take in part of that weight.", "The empty d shell of Sr is projected on for the shares, and not for the counts.", "The d shell of Sr is wide enough to take in part of the neighbours' states, so its weight in the filled states can be too high.", "These states are calculated without spin–orbit coupling, which would split Bi 6p.", "The remaining notes are on the crystal's structure and ground state.", "Where the moments lie on non-metals, the gap in r²SCAN can be far narrower than a hybrid functional's.", "r²SCAN can choose the wrong magnetic order, or give one to a crystal that really has none."], "caution": "The crystal's structure or ground state is in some doubt; see the notes after the results.", "values": {"filled_shells": {"Bi 6s": {"electrons_per_atom": 1.0, "centre_eV": -7.97, "lower_mark_eV": -9.2, "upper_mark_eV": -7.9}, "Bi 6p": {"electrons_per_atom": 1.1, "centre_eV": -3.25, "lower_mark_eV": -3.5, "upper_mark_eV": -2.9}, "O 2p": {"electrons_per_atom": 5.1, "centre_eV": -1.26, "lower_mark_eV": -3.2, "upper_mark_eV": -0.3}}, "shares_within_0.3_eV_of_the_valence_band_top_percent": {"O 2p": 95, "Sr 4d": 3, "the rest": 2}, "shares_within_0.3_eV_of_the_conduction_band_bottom_percent": {"O 2p": 90, "Sr 4d": 7, "the rest": 4}, "shares_of_the_highest_filled_state_percent": {"O 2p": 96, "Sr 4d": 2, "the rest": 2}, "shares_of_the_lowest_empty_state_percent": {"O 2p": 88, "Sr 4d": 7, "the rest": 4}, "other_spins_edge_below_the_valence_band_top_eV": 0.05, "other_spins_edge_above_the_conduction_band_bottom_eV": 1.65, "top_and_bottom_have_opposite_spins": false}, "structure": {"cell": {"a": 7.071, "b": 6.047, "c": 9.21, "beta": 99.97}, "sites": [["Sr", "2a", -0.0003, 0, 0.3805], ["Sr", "2a", 0.1154, 0.5428, 0.0794], ["Sr", "2a", 0.4023, 0.4968, 0.4404], ["Sr", "2a", 0.4898, 0.4914, 0.871], ["Bi", "2a", 0.2436, 0.003, 0.7525], ["O", "2a", 0.048, 0.4389, 0.3351], ["O", "2a", 0.166, 0.2999, 0.8628], ["O", "2a", 0.2151, 0.8383, 0.9449], ["O", "2a", 0.2645, 0.1896, 0.5664], ["O", "2a", 0.3187, 0.8845, 0.3212], ["O", "2a", 0.3231, 0.7135, 0.6492], ["O", "2a", 0.4617, 0.5513, 0.16]], "relaxed_in": "r²SCAN", "starting_structure": "a calculated one from the Alexandria database"}, "ground_state": {"method": "r²SCAN", "program": "our DFT code", "energy_above_hull_meV_per_atom": 52, "magnetic_order": "ferromagnetic", "kind_of_order_is_decided_in_this_method": false}, "notes_on_the_results": {"notes": ["The remaining notes are on the crystal's structure and ground state.", "The magnetic order is undecided, since the lowest states are too close to rank with confidence."]}, "run_times": {"this_property": ["Our DFT code, r²SCAN single point with density of states, 2 runs (24 atoms, 48 k-points, 432-point k-mesh for the density of states, spin-polarised): 3.2 to 3.3 min each on 16 vCPUs (AMD EPYC).", "Of these, the runs added for the analysis of the shells (methods run: r²SCAN) used 51 vCPU-minutes.", "Of these, the runs added for the analysis of the band edges (methods run: r²SCAN) used 53 vCPU-minutes.", "A calculation may also rest on runs that weren't added for it."]}}